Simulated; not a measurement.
{"formula": "GaAl8", "space_group": "I4/mmm", "property": "relaxed structure and formation energy", "method": {"name": "r²SCAN", "program": "dft", "known_error": "On alloys and other crystals with few anions or none in our tests, it missed measured formation enthalpies by 0.05 eV per atom and volumes by 1.5% on average. Its competing phases and elements may have used any of our builds. Put on one zero, their energies agreed within 0.13 meV per atom in nine of ten, but about one magnetic run in fifty ended in another state."}, "notes": ["A learned potential took the relaxation's first steps, and DFT finished it. No distortion of lower symmetry was looked for, except any that an order of spins or orbitals brings, so the crystal may be unstable against one.", "The hull is built from a list of measured and predicted phases of these elements, in the same method. Most of those were relaxed by a learned potential and then loosely by DFT, which in a few left the potential's cell as it was.", "The states at the Fermi level are averaged over about 0.1 eV.", "A label such as Al1 counts that element's sites, in the structure's order.", "The formation energy is relative to α-Ga and fcc Al.", "Our list of phases has no other structure of this formula, so none was compared."], "values": {"formation_energy_eV_per_atom": 0.026, "energy_above_hull_meV_per_atom": 26, "cohesive_energy_eV_per_atom": 3.48, "band_gap_eV": 0.0, "states_at_fermi_level_per_eV_per_atom": 0.37, "unenhanced_sommerfeld_coefficient_mJ_per_K2_per_mol_of_atoms": 0.88, "density_g_per_cm3": 3.29, "volume_Å3_per_atom": 16.01, "magnetic_order": "none", "dimensions_of_bonding": 3, "is_polar": false, "nearest_neighbours_Å": {"Al–Al": 2.8, "Ga–Al": 2.83}, "neighbours": {"Ga": "12 Al (8 at 2.83 and 4 at 2.85 Å) [cuboctahedron]", "Al1": "10 Al (2 at 2.80, 6 at 2.83 and 2 at 2.86 Å) and 2 Ga at 2.83 Å [cuboctahedron]", "Al2": "11 Al (4 at 2.81, 1 at 2.82 and 6 at 2.83 Å) and 1 Ga at 2.85 Å [cuboctahedron]"}, "shortest_distances_of_other_pairs_Å": {"Ga–Ga": 3.96}, "lowest_mixture_of_other_formulas": [{"formula": "Al", "share_of_atoms": 0.889}, {"formula": "Ga", "share_of_atoms": 0.111}], "energy_above_that_mixture_meV_per_atom": 26}, "structure": {"cell": {"a": 8.53, "c": 3.961}, "sites": [["Ga", "2a", 0, 0, 0], ["Al", "8h", 0.3322, 0.3322, 0], ["Al", "8i", 0.3346, 0, 0]], "relaxed_in": "r²SCAN", "before_relaxation": {"source": "a calculated one from the Alexandria database", "space_group": "I4/mmm", "cell": {"a": 8.585, "c": 4.057}, "sites": [["Ga", "2a", 0, 0, 0], ["Al", "8h", 0.332, 0.332, 0], ["Al", "8i", 0.3346, 0, 0]]}}, "notes_on_the_results": {"notes": ["The relaxed crystal is itself among the listed phases, one from Alexandria.", "No moments survive from a start with parallel spins."]}, "run_times": {"relaxation_and_ground_state": ["The learned potential PET-MAD, first guess at the structure, which DFT may not use (9 atoms): 14 s on 4 vCPUs (AMD EPYC).", "r²SCAN single point, 4 runs (9 atoms): from 6 s (81 k-points, spin-polarised) to 9 s (320 k-points, spin-polarised, light settings) on 4 vCPUs (AMD EPYC), summing to 28 s.", "r²SCAN relaxation, 2 runs (9 atoms): 10 s (320 k-points, 9 steps) and 11 s (648 k-points, 6 steps) on 16 vCPUs (AMD EPYC).", "r²SCAN single point with band energies (9 atoms, 320 k-points, bands at 150 k-points): 6 s on 16 vCPUs (AMD EPYC).", "Together these used 10 vCPU-minutes."]}}